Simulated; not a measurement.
{"formula": "CaSnO3", "space_group": "Imma", "property": "relaxed structure and formation energy", "method": {"name": "r²SCAN", "program": "dft", "known_error": "On oxides and halides in our tests, it missed measured formation enthalpies by 0.07 eV per atom and volumes by 1% on average. Its competing phases and elements may have used any of our builds. Put on one zero, their energies agreed within 0.13 meV per atom in nine of ten, but about one magnetic run in fifty ended in another state."}, "notes": ["A learned potential took the relaxation's first steps, and DFT finished it. No distortion of lower symmetry was looked for, except any that an order of spins or orbitals brings, so the crystal may be unstable against one.", "The values with spin–orbit coupling rest on a further run, with no atom moved. All the others leave it out.", "The hull is built from a list of measured and predicted phases of these elements, in the same method. Most of those were relaxed by a learned potential and then loosely by DFT, which in a few left the potential's cell as it was.", "A label such as O1 counts that element's sites, in the structure's order.", "The formation energy is relative to fcc Ca, grey Sn and O₂ molecules.", "The gap in r²SCAN is typically 20 to 30% too narrow, by our tests."], "structure": {"cell": {"a": 5.64, "b": 7.916, "c": 5.608}, "sites": [["Ca", "4e", 0, 0.25, 0.4782], ["Sn", "4a", 0, 0, 0], ["O", "4e", 0, 0.25, 0.8907], ["O", "8g", 0.25, 0.0618, 0.25]], "relaxed_in": "r²SCAN", "before_relaxation": {"source": "a calculated one from the Open Quantum Materials Database", "space_group": "Imma", "cell": {"a": 5.662, "b": 7.97, "c": 5.635}, "sites": [["Ca", "4e", 0, 0.25, 0.4758], ["Sn", "4a", 0, 0, 0], ["O", "4e", 0, 0.25, 0.8852], ["O", "8g", 0.25, 0.0652, 0.25]]}}, "values": {"formation_energy_eV_per_atom": -2.469, "energy_above_hull_meV_per_atom": 30, "cohesive_energy_eV_per_atom": 5.24, "band_gap_eV": 3.04, "gap_is_direct": false, "least_direct_gap_eV": 3.19, "density_g_per_cm3": 5.49, "volume_Å3_per_atom": 12.52, "magnetic_order": "none", "formation_energy_with_spin_orbit_eV_per_atom": -2.465, "band_gap_with_spin_orbit_eV": 3.04, "least_direct_gap_with_spin_orbit_eV": 3.19, "dimensions_of_bonding": 3, "is_polar": false, "nearest_neighbours_Å": {"Sn–O": 2.05, "Ca–O": 2.31}, "neighbours": {"Ca": "7 O (1 at 2.31, 4 at 2.42 and 2 at 2.91 Å) [5 more O at 3.23 to 3.29 Å]", "Sn": "6 O (4 at 2.05 and 2 at 2.07 Å) [SnO₆ octahedron]", "O1": "2 Sn at 2.07 Å (146° apart) and 3 Ca (1 at 2.31 and 2 at 2.91 Å)", "O2": "2 Sn at 2.05 Å (152° apart) and 2 Ca at 2.42 Å"}, "shortest_distances_of_other_pairs_Å": {"Ca–Sn": 3.33, "Ca–Ca": 3.81, "Sn–Sn": 3.96}, "lowest_mixture_of_other_formulas": [{"formula": "Ca2Sn3O8", "space_group": "C2/m", "share_of_atoms": 0.65, "formation_energy_eV_per_atom": -2.338, "structure_is_from": "the Materials Project"}, {"formula": "Ca2SnO4", "space_group": "Pbam", "share_of_atoms": 0.35, "formation_energy_eV_per_atom": -2.732, "structure_is_from": "the Materials Project"}], "energy_above_that_mixture_meV_per_atom": 6}, "measured": ["Measured on CaSnO3 (orthorhombic perovskite, Pnma): band gap 4.4 eV.", "Measured on CaSnO3 (Pnma): band gap 4.6 eV (powder, diffuse reflectance).", "Measured on CaSnO3 (perovskite type, Pnma): density 5.572 g/cm³ (X-ray cell volume).", "Measured on CaSnO3 (Pm-3m): volume 10.97 Å³/atom (diffraction)."], "notes_on_the_results": {"notes": ["Through its 7 O, Ca shares edges with 4 Ca and 6 Sn, and corners with 2 Ca and 2 Sn. Through its 6 O, Sn shares edges with 6 Ca, and corners with 2 Ca and 6 Sn (Sn–O–Sn 146 to 152°).", "The crystal lies 30 meV per atom above another structure of this formula, a measured one (COD 9015404) in space group Pnma. That structure has a formation energy of −2.500 eV per atom and 12.4 Å³ per atom, and is listed with 20 atoms in its primitive cell. On its own mesh of k-points, that structure's gap is 3.2 eV in r²SCAN.", "The relaxed crystal is itself among the listed phases, one built by analogy with a form of SrSnO₃.", "No moments survive from a start with parallel spins.", "The band gap is indirect, from the zone-boundary point k = (0, 1, 0) to Γ. The least direct gap lies at Γ. Here k is in the reciprocal axes of the conventional cell."]}, "run_times": {"relaxation_and_ground_state": ["The learned potential PET-MAD, first guess at the structure, which DFT may not use (10 atoms): 13 s on 4 vCPUs (AMD EPYC).", "r²SCAN single point, 3 runs (10 atoms): from 5 s (48 k-points) to 10 s (300 k-points) on 4 vCPUs (AMD EPYC), summing to 24 s.", "r²SCAN relaxation (10 atoms, 4×4×4 k-mesh, 5 steps): 10 s on 4 vCPUs (AMD EPYC).", "r²SCAN single point with band energies, 3 runs (10 atoms, 4×4×4 k-mesh): from 6 s (bands at 14 k-points) to 10 s (bands at 95 k-points) on 4 vCPUs (AMD EPYC), summing to 22 s.", "r²SCAN+SOC single point with band energies (10 atoms, 48 k-points, bands at 9 k-points): 15 s on 4 vCPUs (AMD EPYC).", "Together these used 5.6 vCPU-minutes."]}}